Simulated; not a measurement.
{"formula": "CoC4N6", "space_group": "Pnnm", "property": "dielectric response", "method": {"name": "r²SCAN finite displacements for the vibrations and the Born charges, by forces and Berry phases, and HSE06 perturbation theory for the electronic permittivity, at 0 K, in its magnetic order", "program": "dft", "known_error": "In our tests of this method on magnetic insulators in which HSE06 gave a value, most of them with a U, the electronic permittivity was typically 5% from the measured one (12 crystals, whose mean errors reached 10%), and the static one typically 7% (15, many measured at room temperature, whose mean errors reached 21%)."}, "notes": ["Perturbation theory here doesn't take r²SCAN with spin, so the electronic permittivity is HSE06's, on the same structure.", "The indices and the reflectance, at normal incidence, hold well below the gap and above the vibrations, and the polarisability is by Clausius and Mossotti's relation. A single permittivity is a mean over directions, and the single index and the reflectance follow from the mean electronic permittivity. The principal indices are listed lowest first, and the birefringence is their spread.", "Tensors have x along a and y in the plane of a and b, and a Born tensor is that of the atom at its site's listed position, with a row for each direction of the field. An element's sites are numbered in the structure's order.", "The listed frequencies are harmonic, at Γ and transverse, with each degenerate set given once. Stability away from Γ wasn't calculated.", "The remaining notes are on the crystal's structure and ground state.", "r²SCAN can choose the wrong magnetic order, or give one to a crystal that really has none."], "caution": "Some of these results are doubtful; see the notes after them.", "values": {"static_permittivity": 3.98, "electronic_permittivity": 2.87, "ionic_permittivity": 1.1, "refractive_index": 1.69, "principal_refractive_indices": [1.509, 1.551, 1.984], "birefringence": 0.475, "reflectance_below_the_gap": 0.066, "electronic_polarisability_Å3_per_formula_unit": 14.4, "static_permittivity_tensor": [[3.31, 0, 0], [0, 3.57, 0], [0, 0, 5.05]], "electronic_permittivity_tensor": [[2.28, 0, 0], [0, 2.4, 0], [0, 0, 3.94]], "born_charges_e": [{"site": "Co", "mean": 2.29, "tensor": [[1.96, 0.62, 0], [0.33, 2.42, 0], [0, 0, 2.5]]}, {"site": "C", "mean": 1.21, "tensor": [[0.41, 0.14, 0.65], [0.12, 0.48, 0.83], [0.69, 0.96, 2.74]]}, {"site": "N1", "mean": -1.64, "tensor": [[-0.67, -0.64, 0], [-0.47, -1.01, 0], [0, 0, -3.23]]}, {"site": "N2", "mean": -0.97, "tensor": [[-0.57, 0.03, -0.34], [0.06, -0.59, 0.42], [-0.32, 0.46, -1.75]]}], "infrared_active_frequencies_cm-1": [111, 137, 143, 157, 164, 196, 216, 241, 241, 250, 278, 292, 317, 508, 528, 528, 529, 684, 686, 986, 990, 1363, 2257, 2312, 2317], "permittivity_that_each_adds": [0.01, 0.02, 0.02, 0.01, 0.01, 0.22, 0.22, 0.09, 0.1, 0.04, 0.02, 0.01, 0.1, 0.03, 0.0, 0.02, 0.02, 0.0, 0.0, 0.01, 0.01, 0.03, 0.1, 0.01, 0.01], "other_optical_frequencies_cm-1": [54, 57, 71, 129, 130, 148, 148, 157, 158, 206, 219, 223, 229, 255, 271, 280, 302, 319, 495, 498, 504, 516, 517, 520, 529, 538, 689, 693, 988, 994, 1356, 1360, 1365, 2242, 2242, 2291, 2312, 2332], "highest_polar_longitudinal_frequency_cm-1": 2340}, "structure": {"cell": {"a": 6.029, "b": 7.057, "c": 7.38}, "sites": [["Co", "2a", 0, 0, 0], ["C", "8h", 0.2516, 0.3392, 0.1529], ["N", "4g", 0.1837, 0.2664, 0], ["N", "8h", 0.1964, 0.8945, 0.205]], "relaxed_in": "r²SCAN", "starting_structure": "a measured one from the Crystallography Open Database"}, "ground_state": {"method": "r²SCAN", "program": "dft", "energy_above_hull_meV_per_atom": 333, "magnetic_order": "ferromagnetic"}, "notes_on_the_results": {"notes": ["Of the 1.10 that the ions add to the mean permittivity, 0.22 comes from the vibration at 216 cm⁻¹ (kinetic energy 53% Co and 43% N), 0.22 from that at 196 cm⁻¹ (65% N and 32% Co) and 0.10 from that at 317 cm⁻¹ (47% N, 39% Co and 14% C). The polar vibrations' mean frequency, weighted by what each adds and taken over inverse squares, is 246 cm⁻¹. That leaves out those under 143 cm⁻¹, which together add only 0.03.", "The lowest optical vibration's kinetic energy is 62% N and 38% C, and the highest one's 65% C and 35% N.", "Where the gap without exact exchange is narrow or closed, as it is here, HSE06's electronic permittivity can be far off.", "The structure's symmetry forbids piezoelectricity.", "For comparison, the crystal was relaxed again and calculated wholly in PBEsol, with a U of 3.32 eV on Co. Its volume there is 6.6% larger, and its space group is P4_2/mnm. Its gap on the k-mesh is then 2.40 eV. That gives a mean electronic permittivity of 3.07 and a static one of 4.14, with the lowest vibration at 32 cm⁻¹. That relaxation, and any run in PBEsol with phonons or Berry phases, count in this record's times, but not in its values.", "The remaining notes are on the crystal's structure and ground state.", "Without a U, the gap in r²SCAN of a compound with moments on an open d shell can be several times too narrow."]}, "run_times": {"this_property": ["r²SCAN finite-difference Γ-point phonons with their ground state (22 atoms, 72 k-points, spin-polarised): 5.1 min on 16 vCPUs (AMD EPYC).", "r²SCAN single point with Berry-phase polarisation, 19 runs (22 atoms, 180 k-points, spin-polarised): 15 to 69 s each on 16 vCPUs, summing to 15 min.", "HSE06 single point (22 atoms, 36 k-points, spin-polarised): 68 s on 16 vCPUs (AMD EPYC).", "HSE06 DFPT permittivity and Born charges with their ground state (22 atoms, 36 k-points, further k-points of its own for the field's response, spin-polarised): 5.0 min on 32 vCPUs (Intel Xeon).", "PBEsol+U single point, 4 runs (22 atoms, spin-polarised): from 9 s (3×3×3 k-mesh, light settings) to 19 s (36 k-points) on 4 vCPUs (Intel Xeon), summing to 48 s.", "PBEsol+U search for the lowest filling of the orbitals, 2 runs (22 atoms, 8 k-points, spin-polarised, light settings): 14 to 27 s each on 4 vCPUs (Intel Xeon).", "PBEsol+U relaxation, 3 runs (22 atoms, spin-polarised): from 11 s (36 k-points, 3 steps) to 25 s (36 k-points, 12 steps) on 16 vCPUs (AMD EPYC), summing to 52 s.", "PBEsol+U single point with band energies, 2 runs (22 atoms, 108 k-points, spin-polarised): 13 s (bands at 68 k-points) and 17 s (bands at 32 k-points) on 16 vCPUs (AMD EPYC).", "PBEsol+U DFPT Γ-point phonons, permittivity and Born charges with their ground state (22 atoms, 54 k-points, 96-point k-mesh for the field's response in a reduced basis, spin-polarised): 15 min on 16 vCPUs (AMD EPYC).", "Together these used 13 vCPU-hours."]}}